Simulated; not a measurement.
{"film": "amorphous InGaZnO₄ (cooled at 270 K/ps)", "defect": "one H in an oxygen vacancy", "method": "Plane-wave PAW DFT in VASP 6.6.1, with the potentials In_d, Ga_d_GW, Zn, O and H, at 450 eV, in a periodic amorphous cell of about 72 metal atoms, made self-consistent at the one k-point (¼, ¼, ¼). Each run begins with a rough one in PBEsol, which in a charged cell gives a BRMIX warning, as it starts from neutral atoms. Every run is a single point at a structure that r²SCAN relaxed in our DFT code, in a cell that a learned potential had quenched. A defect's structure is a minimum from a search about one site. It needn't be the lowest there, nor its charge the stable one. The cell has one defect for about 100 O, and a uniform background cancels any charge. Its O are matched to the perfect film's by the least movement, which also names any vacant site, and a distance from the defect is from the nearest of that site and its H. r²SCAN and LAK are meta-GGAs, and HSE06 is a screened hybrid. A quadrupole coupling, as NMR sees it, is C_Q = eQV_zz/h, where V_zz is the largest principal value in size of the electric field gradient at the nucleus, with the atoms at rest and no spin. η is that tensor's asymmetry, from 0 to 1, and near 1 the sign of C_Q means little. Q is 2.85783 for ²H, −25.58 for ¹⁷O, 772 for ¹¹⁵In, 107 for ⁷¹Ga and 122 for ⁶⁷Zn, in mb (Pyykkö, Mol. Phys. 116, 1328, 2018), the last good to 8%. The cores are frozen, so their polarisation is left out. The atoms described are any H, any hydroxyl's O, the nearest metal to any H on metal and, where electrons are trapped, the nearby metal or pair of metals whose spheres gain most s electrons in r²SCAN. Beside an H, those must also match the metals that hold the electrons in our DFT code. If that leaves no O or no metal, the most changed one is added, which is that within 4 Å whose 1s level the defect moves most, up or down. In, Ga and Zn count as bonded to O within 2.65, 2.35 and 2.5 Å, and to H within 2.45, 2.2 and 2.25, and H to O within 1.3.", "film's_making": "The film is modelled by 8 cubic, periodic and stoichiometric cells of 168 atoms, with no surface and no hydrogen of their own. A learned potential cooled each from a melt, at 270 K/ps from 1,900 to 700 K, at no pressure. r²SCAN relaxed the cells to zero pressure, though a cube keeps a shear stress of about 1 GPa, and aged them: it put a vacancy (neutral, and +2) or a proton at each O, or a hydride beside each metal atom, relaxed, undid that and relaxed again, and kept any form that was over 0.04 eV lower with no O–O or metal–metal bond. A wider search can still find lower ones. A sputtered or ALD film isn't made so, and its structure may differ.", "known_errors": "Against PySCF's r²SCAN with all electrons in 11 small molecules, the gradients at In, Ga and Zn were on average 10 to 12% too small with the usual potentials, and 2 to 4% with semicore ones, which free the next s and p shells. With either they were about 4% too small at O, and 3% too large at H. In four cells of amorphous InGaZnO₄, semicore potentials raised In's by 10%, Ga's by 9% and Zn's by 4%. No value here is corrected for that. In five defects' cells with the usual potentials, a cutoff of 600 eV or four k-points moved an element's in r²SCAN by under 1% on average. No larger cell was tried, and no second code has repeated a film.", "lab_check": "Against seven measured couplings of Zn, Ga and O in crystalline oxides and hydroxides, r²SCAN's median miss was 20%, which misses our bar of 15%, LAK's 20% and HSE06's 18%. r²SCAN's were 20 to 26% too small at three Ga, 43% at the one Zn, and up to 17% too large at three O. With semicore potentials, which we tried afterwards, its median miss was 18%. We found none at In or H, or in a film.", "series": "Quadrupole couplings: single H atoms in oxygen vacancies in amorphous InGaZnO₄ (cooled at 270 K/ps)", "cell": {"name": "cell 6, site 80", "atoms_with_no_defect": "In24 Ga24 Zn24 O96", "side_Å": 12.91, "film's_density_g/cm³": 5.75}, "charge": "+1", "hydrogen_is": "H on metal", "metals_about_the_vacant_site_in_the_perfect_film": "In2Zn", "atoms_within_4_Å_of_the_defect_or_described_below,_by_their_numbers_in_this_cell,_xyz_in_Å": "the vacant site: 0.31 -0.10 -0.29; H 167: 0.00 0.00 0.00; Zn 48: -0.91 -1.36 0.52; In 11: 0.08 1.95 -0.04; In 5: -0.52 -0.41 -2.46; O 119: -1.18 1.52 -1.77; O 156: 1.61 1.55 1.38; O 87: -2.09 -1.16 -1.19; O 77: 0.90 -1.26 2.46; Ga 42: 0.95 0.54 2.75; O 86: 1.18 0.69 -3.04; O 107: -0.29 -3.14 0.09; O 129: -2.26 -1.33 1.88; Ga 45: 2.36 1.72 -2.11; O 159: 3.45 0.85 -0.86; O 140: 0.29 -2.29 -2.85; O 132: -0.72 1.30 3.12; O 155: 1.55 3.01 -1.14; Zn 70: -3.09 0.49 -1.56; O 123: 2.96 -2.34 -1.15; O 164: -1.01 3.39 0.82; Ga 31: 3.39 1.62 0.89; Zn 52: 2.27 -2.04 -2.98; O 89: -3.66 1.29 0.08; In 18: 4.15 -1.13 0.00", "nuclei": [{"nucleus": "²H of atom 167", "is": "an H on metal", "neighbours_(and_how_many_O_each_metal_has)": "Zn at 1.72 Å (3 O), In at 1.95 Å (4 O); nearest O at 2.62 and 2.63 Å", "C_Q_MHz": {"r²SCAN": 0.056, "LAK": 0.058, "HSE06": 0.059}, "η": {"r²SCAN": 0.14, "LAK": 0.14, "HSE06": 0.15}}, {"nucleus": "¹⁷O of atom 119", "is": "the most changed O within 4 Å", "neighbours_(and_how_many_O_each_metal_has)": "Ga at 1.86 Å (4 O), In at 2.16 Å (5 O), Zn at 2.18 Å (4 O), In at 2.18 Å (4 O)", "from_the_defect_Å": 2.62, "in_the_perfect_film": "Ga at 1.83 Å (4 O), Zn at 2.12 Å (4 O), In at 2.21 Å (6 O), In at 2.23 Å (5 O)", "moved_from_there_Å": 0.11, "in_the_perfect_film_in_r²SCAN": {"C_Q_MHz": 2.99, "η": 0.92}, "C_Q_MHz": {"r²SCAN": 2.94, "LAK": 2.81, "HSE06": 3.04}, "η": {"r²SCAN": 0.51, "LAK": 0.53, "HSE06": 0.51}}, {"nucleus": "⁶⁷Zn of atom 48", "is": "the nearest metal to an H on metal", "neighbours": "O at 1.91, 1.93 and 2.09 Å; H at 1.72 Å; nearest metal In at 3.16 Å", "from_the_defect_Å": 1.72, "in_the_perfect_film": "O at 1.92, 1.93, 1.96 and 2.14 Å; nearest metal In at 3.00 Å", "moved_from_there_Å": 0.04, "in_the_perfect_film_in_r²SCAN": {"C_Q_MHz": 23.6, "η": 0.72}, "C_Q_MHz": {"r²SCAN": 17.3, "LAK": 17.7, "HSE06": 18.1}, "η": {"r²SCAN": 0.62, "LAK": 0.59, "HSE06": 0.6}}], "other_atoms_within_4_Å": {"columns": "the atom (and its neighbours), its distance from the defect in Å, C_Q in MHz in the perfect film in r²SCAN, the same here in r²SCAN, LAK and HSE06, and η here in r²SCAN", "rows": ["In 11 (4 O and 1 H, was 5 O) 1.95 -283 -171 -168 -179 0.71", "In 5 (5 O, was 6 O) 2.35 -106 222 221 233 0.40", "O 156 (InGa2) 2.63 4.79 5.27 4.83 5.51 0.46", "O 87 (In2Zn2) 2.67 3.43 3.12 2.93 3.31 0.60", "O 77 (Ga2) 2.90 4.62 4.66 4.38 4.89 0.83", "Ga 42 (4 O) 2.96 -19.2 -13.9 -14.0 -14.7 0.57", "O 86 (In2Ga) 2.99 4.77 5.25 4.91 5.47 0.42", "O 107 (In2Zn) 3.11 5.64 5.91 5.46 6.20 0.61", "O 129 (InGaZn) 3.22 5.43 5.39 5.03 5.60 0.35", "Ga 45 (4 O) 3.29 21.0 18.0 17.9 18.8 0.78", "O 159 (In2Ga2) 3.33 3.53 3.36 3.05 3.57 0.52", "O 140 (In2Zn2) 3.37 -2.62 2.93 2.72 3.09 0.71", "O 132 (Ga2Zn) 3.45 5.52 5.58 5.19 5.78 0.33", "O 155 (InGaZn) 3.46 4.36 4.46 4.19 4.59 0.04", "Zn 70 (4 O) 3.50 24.9 31.3 31.9 31.9 0.28", "O 123 (InGaZn) 3.57 5.24 5.13 4.74 5.36 0.25", "O 164 (In2Zn) 3.63 3.60 3.64 3.26 3.90 0.37", "Ga 31 (4 O) 3.71 18.4 18.9 19.0 19.6 0.86", "Zn 52 (5 O) 3.85 33.4 33.3 34.2 33.5 0.27", "O 89 (In2GaZn) 3.88 2.10 1.80 1.82 1.83 0.88", "In 18 (5 O) 3.98 214 194 190 206 0.71"]}, "run_times": ["r²SCAN ground state, with core levels and field gradients, in VASP, 2 runs (168 atoms): 631 to 670 s each on 16 vCPUs (Intel Xeon).", "LAK ground state, with core levels and field gradients, in VASP (168 atoms): 769 s on 16 vCPUs (Intel Xeon).", "HSE06 ground state, with core levels and field gradients, in VASP (168 atoms): 3,044 s on 16 vCPUs (Intel Xeon)."]}